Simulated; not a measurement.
{"formula": "KIn(SeO3)2", "space_group": "Pnma", "property": "lattice thermal conductivity", "of": {"temperature_K": 600}, "method": {"name": "the phonons' Boltzmann equation with three-phonon, four-phonon and isotope scattering, and wave-like tunnelling between branches, on forces from r²SCAN", "program": "The DFT code, phono3py 4.13 and FourPhonon 1.3, with our own scripts for the force constants", "known_error": "In our tests near 300 K, some in PBEsol, crystals that were too anharmonic for this method or had imaginary modes came out at 0.3 to 4 times the measured value."}, "notes": ["An element's sites are numbered in the order in which the structure lists them.", "Wavevectors q are in the reciprocal axes of the conventional cell.", "The remaining notes are on the crystal's structure and ground state.", "The gap in r²SCAN is typically 20 to 30% too narrow, by our tests."], "caution": "Some of these results are doubtful; see the notes after them.", "structure": {"cell": {"a": 13.27, "b": 5.579, "c": 8.393}, "sites": [["K", "4c", 0.1232, 0.25, 0.007], ["In", "4c", 0.3994, 0.25, 0.1918], ["Se", "4c", 0.2073, 0.25, 0.4856], ["Se", "4c", 0.4379, 0.25, 0.7916], ["O", "4c", 0.331, 0.25, 0.4279], ["O", "4c", 0.4863, 0.25, 0.9779], ["O", "8d", 0.0006, 0.5143, 0.2064], ["O", "8d", 0.2111, 0.0128, 0.6136]], "relaxed_in": "r²SCAN", "starting_structure": "a measured one from the Crystallography Open Database"}, "values": {"conductivity_W_per_m_K": null}, "ground_state": {"method": "r²SCAN", "program": "dft", "energy_above_hull_meV_per_atom": 0, "magnetic_order": "none"}, "notes_on_the_results": {"notes": ["The conductivity isn't settled, since at 600 K the calculated widths of its phonons are on average 12.0% of their frequencies, and we trust this perturbation theory only up to 8%. Without four-phonon scattering, whose calculated rates are unsure once they are so high, the mean width would be 6.1%. The fitted force constants give no imaginary phonon.", "The solution itself came to 1.04 W/(m K), as a mean over directions. That and the figures below may be far off, and count as no values. In our tests, crystals that were too anharmonic mostly came out at 0.4 to 0.9 times their measured conductivities, but CuI at 4 times. The force constants were fitted to the forces in 36 randomly displaced supercells, with Born charges found by perturbation theory with r²SCAN.", "By direction, the solution came to 0.85 W/(m K) along a, 1.43 along b and 0.83 along c.", "The heat capacity is 2.47 MJ/(m³ K). In displacements as large as classical thermal motion's, the cubic forces are 23% of the harmonic ones. The strongest bonds set that figure, which says little of a loosely held atom. Over all the modes, most of which carry little heat, the phonons' widths are on average 12.0% of their frequencies, and would be 6.1% without four-phonon scattering. Four-phonon collisions make 33% of the scattering of those that carry the heat.", "Half of the heat is carried by phonons below 41 cm⁻¹, and nine tenths below 168, in a spectrum that reaches 864 and whose widest gap runs from 511 to 677. Half is carried by free paths of over 6.6 nm, in modes that hold 0.65% of the heat capacity. Half is carried by phonons that are faster than 2.2 km/s, and half by those that live longer than 2.9 ps. These medians follow whichever modes still carry the heat, so more scattering can raise them.", "By frequency, in steps of 50 cm⁻¹ from zero, the shares of the heat are 64, 18, 7, 4, 1, 1 and 0%, with 5% above 350. By branch, counted from the lowest at each wavevector, the first 6 carry 24, 22, 14, 7, 5 and 2%, and the other 114 together 25%.", "These are the 8 modes with the largest shares of the heat on this mesh of 105 wavevectors, each with its number of equivalent wavevectors, its frequency, speed and lifetime, and their joint share: branch 1 at q = (1/3, 0, 1/5), ×4, 16 cm⁻¹, 1.7 km/s, 19 ps, 4.4%; branch 1 at q = (1/3, 1/7, 1/5), ×8, 26 cm⁻¹, 2.3 km/s, 5.3 ps, 4.1%; branch 2 at q = (1/3, 0, 0), ×2, 20 cm⁻¹, 2.4 km/s, 11 ps, 3.3%; branch 3 at q = (1/3, 0, 0), ×2, 25 cm⁻¹, 2.7 km/s, 8.8 ps, 3.2%; branch 2 at q = (1/3, 1/7, 0), ×4, 30 cm⁻¹, 2.4 km/s, 6.4 ps, 3.0%; branch 3 at q = (0, 0, 1/5), ×2, 21 cm⁻¹, 2.5 km/s, 11 ps, 3.0%; branch 1 at q = (1/3, 0, 0), ×2, 19 cm⁻¹, 2.3 km/s, 11 ps, 3.0%; branch 4 at q = (0, 1/7, 1/5), ×4, 54 cm⁻¹, 3.9 km/s, 2.1 ps, 2.6%. The modes nearest Γ also stand for the longer waves that the mesh misses, so their shares, and those of the lowest frequencies, depend on the mesh. The four-phonon rates are sampled at random, so the lifetime and share of a mode that is scattered mostly that way can be far off.", "It would be 35% higher without four-phonon scattering, the same with one isotope of each element, and the same by relaxation times, which treat every collision as resisting the flow. Tunnelling between modes gives 51% of it, or 0.53 W/(m K), which is left out of the shares of the heat above. Our own correction for the longest sound waves, which phono3py's mesh samples poorly, gives 9% of the conductivity. In grains of 100 nm, whose walls scatter every phonon, it is 0.98 W/(m K), or 94% as much. That includes 0.53 W/(m K) of tunnelling, which was calculated again with the walls' scattering added to the modes' widths. Of the heat in those grains, tunnelling aside, half is carried below 43 cm⁻¹ and nine tenths below 178, and the lowest three branches carry 57%. With tunnelling, the conductivity within such a grain is 0.78 W/(m K) along a, 1.38 along b and 0.79 along c. Tunnelling isn't calculated again for the mean values without four-phonon scattering and with one isotope of each element, but is held at 0.53 W/(m K).", "By the fitted force constants, the lowest optical mode at Γ is 50 cm⁻¹, moving the atoms mostly along b, with 42% of its kinetic energy on Se (35% on Se1), 34% on In and 19% on O (10% on O4); and the lowest mode of the waves that double the cell, at q = (1/2, 0, 1/2), is 28 cm⁻¹, with 37% of its kinetic energy on Se (22% on Se2 and 15% on Se1), 32% on In and 22% on O. Under 40 cm⁻¹ the fit can be off by tens of cm⁻¹, and can hide a weak instability. A mode can be low because its atoms are heavy, so these shares needn't show which atom is held most loosely.", "At 600 K its phonons are strongly damped. Heat then also shifts their frequencies, which is left out, and can change the value by a third or more.", "A separate calculation of its harmonic spectrum, by frozen waves, found no imaginary mode at its own wavevectors."]}, "run_times": {"this_property": ["Drawing of randomly displaced supercells: 4 s on 4 vCPUs (AMD EPYC).", "r²SCAN single point, 40 runs: from 12 s (120 atoms, 2 k-points) to 1.9 min (200 atoms, 4 k-points) on 16 vCPUs (Intel Xeon), summing to 26 min.", "r²SCAN DFPT permittivity and Born charges with their ground state (40 atoms, 16 k-points, further k-points of its own for the field's response): 81 s on 16 vCPUs (Intel Xeon).", "phono3py and FourPhonon, phonon Boltzmann transport with three-phonon scattering and randomly sampled four-phonon processes, after a fit of force constants to given forces (40 atoms, 105 three-phonon q-points): 4.8 min on 16 vCPUs (AMD EPYC).", "Together these used 8.5 vCPU-hours."]}}